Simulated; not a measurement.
{"formula": "SrAuAl", "space_group": "P4/nmm", "property": "Mössbauer parameters", "of": {"nucleus": "197Au"}, "method": {"name": "r²SCAN", "program": "dft", "known_error": "Those of linear gold(I) were 11 to 38% too small, and those of square-planar gold(III) up to 1.9 mm/s off, most of all where the measured one is near zero."}, "notes": ["Spin–orbit coupling is left out, which can move the gradients at and beside Au. In our tests it moved some heavy elements' by next to nothing, and Bi's in Bi₂Se₃ by over half.", "The line was fitted to shifts from −1.47 to +2.45 mm/s, so one outside that range may be further off."], "caution": "The crystal's structure or ground state is in some doubt; see the notes after the results.", "structure": {"origin_choice": 2, "cell": {"a": 4.457, "c": 7.453}, "sites": [["Sr", "2c", 0.25, 0.25, 0.3417], ["Au", "2c", 0.25, 0.25, 0.8125], ["Al", "2a", 0.75, 0.25, 0]], "relaxed_in": "r²SCAN", "starting_structure": "a calculated one from the Alexandria database"}, "values": {"sites": {"Au": {"isomer_shift_mm_per_s": null, "quadrupole_splitting_mm_per_s": 0.27, "Vzz_1e21_V_per_m2": 2.51, "asymmetry": 0, "Vzz_axis": "along c"}}}, "ground_state": {"method": "r²SCAN", "program": "dft", "energy_above_hull_meV_per_atom": 18, "magnetic_order": "none"}, "notes_on_the_results": {"notes": ["The parameters are for atoms at rest. Velocities are for the γ ray of 77.3 keV. The splitting has the sign of eQVzz, for the ground level's tabulated quadrupole moment Q of +547 mb (Stone, IAEA, INDC(NDS)-0833, 2021).", "At Au the isomer shift comes out as +5.62 mm/s.", "At Au, a coarser mesh of k-points changes the quadrupole splitting by 0.03 mm/s.", "By Löwdin's projections in the DFT code, Au's d orbitals hold 9.57 electrons, and dxy + dx²−y² − (dxz + dyz)/2 − dz² is −0.04, with z along the axis of Vzz. These counts move charge from anions to cations, so they compare only between sites with like neighbours, and to about 0.03 electron. A positive imbalance makes Vzz more positive, but uneven p orbitals, which aren't counted, often outweigh it.", "The isomer shift is against a source in Pt, from the density at the nucleus by a straight line that is fitted to the measured shifts of 12 sites. It misses those by nearly a fifth of their range, so the shift isn't given as a value.", "The remaining notes are on the crystal's structure and ground state.", "The crystal lies 18 meV per atom above another structure of this formula, one from Alexandria in space group P2_13."]}, "run_times": {"this_property": ["r²SCAN single point with electric field gradients (6 atoms, 2,592 k-points): 32 s on 4 vCPUs (Intel Xeon).", "r²SCAN single point with electric field gradients on a coarser k-mesh as a check (6 atoms, 1,176 k-points): 34 s on 4 vCPUs (Intel Xeon).", "r²SCAN single point (6 atoms, 576 k-points): 15 s on 4 vCPUs (AMD EPYC).", "Together these used 5.4 vCPU-minutes."]}}